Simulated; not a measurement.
{"formula": "Sc2AgGe2", "space_group": "P4/mbm", "property": "optical response and colour of a metal", "method": {"name": "r²SCAN", "program": "dft", "known_error": "In our tests on 21 metals, its reflectance near 633 nm missed the measured one by 4 percentage points in the median, but by 19 to 28 in copper, TiN and AuAl₂, and in an earlier test by 38 in VN."}, "notes": ["The spectrum is that of independent particles, without local fields or spin–orbit coupling. The free electrons' damping isn't calculated, but taken as 0.1 eV. The transitions between bands are smeared by 0.1 eV, and their lifetimes, which would smooth peaks and dips, are left out.", "A reflectance is a flat surface's at normal incidence, and the colour is that of its mirror reflection in daylight. They and ε are means over polarisations. The film is free-standing and has that mean ε, and the sunlight is AM1.5G. The sphere is far smaller than the wavelength, and a value for a range is a mean over photon energy. The dip is the lowest clear local minimum from 390 to 750 nm, and its place is only rough.", "r²SCAN puts the filled d bands of Ag too high, so any transitions from them begin too low, in a true metal by some tenths of an eV.", "The lowest plasmon is taken as the first energy at which ε₁ rises through zero with an ε₂ under 2, or under 5 if that zero is sharp. The strongest peak of energy loss can lie far higher. Over 8 eV ε₁ often grazes zero, so the plasmon can be many eV wide, and another zero could have counted. Its energy hasn't been tested against measurement."], "values": {"unscreened_plasma_energy_of_free_electrons_eV": 3.68, "least_unscreened_plasma_energy_over_polarisations_eV": 3.41, "polarisation_of_plasmon_and_onset": "across c", "lowest_plasmon_eV": 15.61, "interband_onset_eV": null, "reflectance_percent": {"450 nm": 46, "550 nm": 46, "633 nm": 46, "650 nm": 46}, "permittivity_at_633_nm": {"ε1": 4.5, "ε2": 16}, "dip_in_reflectance": {"wavelength_nm": 400, "reflectance_percent": 39}, "interband_ε2": {"0.5 eV": 36, "0.75 eV": 28, "1 eV": 20, "1.25 eV": 17, "1.5 eV": 17, "2 eV": 16, "3 eV": 11, "5 eV": 9.4}, "colour_CIELAB": {"L*": 74, "a*": -2, "b*": 0, "C*": 2}, "sunlight_absorbed_by_an_opaque_piece_percent": 50, "daylight_through_a_10_nm_film_percent": 29, "width_of_hyperbolic_range_eV": 0.0, "absorption_of_a_small_sphere_in_water_um2_per_um3": {"400 to 700 nm": 15, "700 to 1350 nm": 7.0}, "mean_interband_ε2_from_800_to_2500_nm": 23}, "structure": {"cell": {"a": 6.842, "c": 3.997}, "sites": [["Sc", "4g", 0.1743, 0.6743, 0], ["Ag", "2b", 0, 0, 0.5], ["Ge", "4h", 0.372, 0.872, 0.5]], "relaxed_in": "r²SCAN", "starting_structure": "a calculated one from the Alexandria database"}, "ground_state": {"method": "r²SCAN", "program": "dft", "energy_above_hull_meV_per_atom": 41, "magnetic_order": "none"}, "notes_on_the_results": {"notes": ["The free electrons' plasma energy is 3.68 eV (3.8 across c and 3.4 along c). The plasmon is given for light polarised across c, where the crystal conducts best. That polarisation's ε₁ first rises through zero at 1.08 eV, but with an ε₂ of 22 that is too damped to count as a plasmon. The lowest zero that is sharp, or has little loss, is the plasmon at 15.61 eV.", "Up to 8 eV, the mean ε₂ of the transitions between bands has a local peak of 14 at 4.2 eV. For light polarised across c, the ε₂ of the transitions between bands is already over 1 at 0.3 eV, the lowest energy that is looked at, so no onset is given. A clear window, in which it stays under 1 just above the plasmon, is looked for only where the plasmon lies under 5 eV.", "At 633 nm, by axis, ε is 3.5 + 20i across c and 6.5 + 9.7i along c. Depending on the polarisation, it reflects 51% across c and 35% along c, a contrast of 15 points by the unrounded values.", "The absorption of a small sphere of it in water has no strong, clear peak between 0.5 and 5 eV, but rises to 56 μm² per μm³ by 5 eV. The sphere's plasmon needs ε₁ near −3.5 and a small ε₂.", "From 2.47 eV to 2.86 eV, ε₁ is negative for one polarisation and positive for another, and that is the widest of several such stretches. But to count as hyperbolic it has to be larger in size than ε₂ in both, and no such range is 0.05 eV wide. Within that stretch it comes nearest at 2.72 eV, where ε is −2.2 + 13i across c and 7.4 + 14i along c."]}, "run_times": {"this_property": ["r²SCAN single point with independent-particle optics (10 atoms, 350 k-points, 175-point k-mesh for the optics, 145 bands, k·p interpolation between the k-points): 61 s on 4 vCPUs (AMD EPYC)."]}}